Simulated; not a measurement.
{"formula": "PbAl2S4", "space_group": "Cccm", "property": "electric field gradients and quadrupole couplings", "method": {"name": "r²SCAN", "program": "dft", "known_error": "In our tests on 74 crystals, 83 quadrupole couplings of various elements lay typically 10% from the measured ones, and within 25% four times in five, though small ones can be far off."}, "notes": ["The gradients are for atoms at rest. Vzz is the tensor's principal value of largest size. A coupling is the size of eQVzz/h, for the isotope's tabulated quadrupole moment Q (Stone, IAEA, INDC(NDS)-0833, 2021). A site's number counts its element's sites in the structure's order.", "Spin–orbit coupling is left out, which can move the gradients at and beside Pb. In our tests it moved some heavy elements' by next to nothing, and Bi's in Bi₂Se₃ by over half.", "We haven't compared a gradient at Pb with measurement, so the known error doesn't cover it.", "The remaining notes are on the crystal's structure and ground state.", "A real form can lie above another if it is made at high pressure or temperature. DFT can also misrank two forms, as r²SCAN puts rutile above anatase, and hcp Co above bcc.", "The gap in r²SCAN is typically 20 to 30% too narrow, by our tests.", "With spin–orbit coupling a gap in r²SCAN is usually too narrow, so it needn't be nearer the real one than the gap without."], "values": {"sites": {"Pb": {"Vzz_1e21_V_per_m2": 8.39, "asymmetry": 0.58}, "Al": {"Vzz_1e21_V_per_m2": -1.28, "asymmetry": 0.3, "Vzz_axis": "at 29° to its shortest bond (to S)", "isotope": "27Al", "quadrupole_coupling_size_MHz": 4.53, "highest_NQR_line_MHz": 1.34}, "S1": {"Vzz_1e21_V_per_m2": 2.98, "asymmetry": 0.7, "isotope": "33S", "quadrupole_coupling_size_MHz": 5.0, "highest_NQR_line_MHz": 2.7}, "S2": {"Vzz_1e21_V_per_m2": 2.94, "asymmetry": 0.47, "isotope": "33S", "quadrupole_coupling_size_MHz": 4.93, "highest_NQR_line_MHz": 2.56}}}, "structure": {"cell": {"a": 5.94, "b": 10.487, "c": 10.517}, "sites": [["Pb", "4a", 0, 0, 0.25], ["Al", "8l", 0.0011, 0.2611, 0], ["S", "8k", 0.25, 0.25, 0.1626], ["S", "8l", 0.2329, 0.912, 0]], "relaxed_in": "r²SCAN", "starting_structure": "a calculated one from the Materials Project"}, "ground_state": {"method": "r²SCAN", "program": "dft", "energy_above_hull_meV_per_atom": 12, "magnetic_order": "none"}, "notes_on_the_results": {"notes": ["By Löwdin's projections, Al's p orbital along the axis of Vzz holds 0.54 electrons, and the two across it 0.53 each on average. These counts move charge from anions to cations, so they compare only between sites with like neighbours, and to about 0.03 electron. In our tests an imbalance of under 0.2 electron followed the gradient poorly.", "The remaining notes are on the crystal's structure and ground state.", "The crystal lies 12 meV per atom above another structure of this formula, one built by analogy with a form of SrAl₂S₄, in space group Fddd."]}, "run_times": {"this_property": ["r²SCAN single point with electric field gradients (14 atoms, 120 k-points): 12 s on 4 vCPUs (AMD EPYC).", "r²SCAN single point (14 atoms, 120 k-points): 17 s on 4 vCPUs (AMD EPYC).", "Together these used 1.9 vCPU-minutes."]}}